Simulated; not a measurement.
{"formula": "HfRhPtAl", "space_group": "I-4m2", "property": "electric field gradients and quadrupole couplings", "method": {"name": "r²SCAN", "program": "dft", "known_error": "These runs use's own PAW data, which differ from the ground state's."}, "notes": ["The gradients are for atoms at rest. Vzz is the tensor's principal value of largest size. A coupling is the size of eQVzz/h, for the isotope's tabulated quadrupole moment Q (Stone, IAEA, INDC(NDS)-0833, 2021).", "Spin–orbit coupling is left out, which can move the gradients at and beside Hf and Pt. In our tests it moved some heavy elements' by next to nothing, and Bi's in Bi₂Se₃ by over half.", "We haven't compared a gradient at Pt with measurement, so the known error doesn't cover it."], "caution": "Some of these results are doubtful; see the notes after them.", "values": {"sites": {"Hf": {"Vzz_1e21_V_per_m2": -2.82, "asymmetry": 0.0, "isotope": "177Hf", "quadrupole_coupling_size_MHz": 230, "highest_NQR_line_MHz": 49.2}, "Rh": {"Vzz_1e21_V_per_m2": -6.03, "asymmetry": 0.0}, "Pt": {"Vzz_1e21_V_per_m2": -5.94, "asymmetry": 0.0, "Vzz_axis": "along c"}, "Al": {"Vzz_1e21_V_per_m2": 0.69, "asymmetry": 0.0, "isotope": "27Al", "quadrupole_coupling_size_MHz": 2.44, "highest_NQR_line_MHz": 0.731}}}, "structure": {"cell": {"a": 4.124, "c": 7.405}, "sites": [["Hf", "2a", 0, 0, 0], ["Rh", "2c", 0, 0.5, 0.25], ["Pt", "2d", 0, 0.5, 0.75], ["Al", "2b", 0, 0, 0.5]], "relaxed_in": "r²SCAN", "starting_structure": "a calculated one from the Alexandria database"}, "ground_state": {"method": "r²SCAN", "program": "dft", "energy_above_hull_meV_per_atom": 111, "magnetic_order": "none"}, "notes_on_the_results": {"notes": ["By Löwdin's projections in the DFT code, Pt's d orbitals hold 8.89 electrons, and dxy + dx²−y² − (dxz + dyz)/2 − dz² is −0.06, with z along the axis of Vzz. These counts move charge from anions to cations, so they compare only between sites with like neighbours, and to about 0.03 electron. A positive imbalance makes Vzz more positive, but uneven p orbitals, which aren't counted, often outweigh it.", "The gradient at Pt is what is left of large parts that cancel.", "At Hf, Rh and Al, a coarser mesh of k-points may change the gradient by up to a quarter, or by 0.04 × 10²¹ V/m² where it is small."]}, "run_times": {"this_property": ["r²SCAN single point with electric field gradients (4 atoms, 16,000 k-points): 2.3 min on 4 vCPUs (Intel Xeon).", "r²SCAN single point with electric field gradients on a coarser k-mesh as a check (4 atoms, 6,400 k-points): 48 s on 4 vCPUs (Intel Xeon).", "r²SCAN single point (4 atoms, 3,456 k-points): 28 s on 4 vCPUs (AMD EPYC).", "Together these used 14 vCPU-minutes."]}}